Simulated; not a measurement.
{"formula": "BaSrAuGe3", "space_group": "Fmmm", "property": "relaxed structure and formation energy", "method": {"name": "r²SCAN", "program": "dft", "known_error": "On alloys and other crystals with few anions or none in our tests, it missed measured formation enthalpies by 0.05 eV per atom and volumes by 1.5% on average. Its competing phases and elements may have used any of our builds. Put on one zero, their energies agreed within 0.13 meV per atom in nine of ten, but about one magnetic run in fifty ended in another state."}, "notes": ["A learned potential took the relaxation's first steps, and DFT finished it. No distortion of lower symmetry was looked for, except any that an order of spins or orbitals brings, so the crystal may be unstable against one.", "The values with spin–orbit coupling rest on a further run, with no atom moved. All the others leave it out.", "The hull is built from a list of measured and predicted phases of these elements, in the same method. Most of those were relaxed by a learned potential and then loosely by DFT, which in a few left the potential's cell as it was.", "In our tests the cohesive energies of 22 transition metals missed by 0.4 eV per atom on average, and a compound carries its elements' errors in proportion.", "The states at the Fermi level are averaged over about 0.1 eV.", "A label such as Ge1 counts that element's sites, in the structure's order.", "The formation energy is relative to bcc Ba, fcc Sr (ferromagnetic in r²SCAN, unlike the real metal; the moments lower that metal by about 8 meV per Sr atom), fcc Au and diamond Ge.", "Our list of phases has no other structure of this formula, so none was compared."], "values": {"formation_energy_eV_per_atom": -0.724, "energy_above_hull_meV_per_atom": 3, "cohesive_energy_eV_per_atom": 3.87, "band_gap_eV": 0.0, "states_at_fermi_level_per_eV_per_atom": 0.15, "unenhanced_sommerfeld_coefficient_mJ_per_K2_per_mol_of_atoms": 0.34, "density_g_per_cm3": 6.67, "volume_Å3_per_atom": 26.55, "magnetic_order": "none", "formation_energy_with_spin_orbit_eV_per_atom": -0.732, "band_gap_with_spin_orbit_eV": 0.0, "states_at_fermi_level_with_spin_orbit_per_eV_per_atom": 0.15, "dimensions_of_bonding": 3, "is_polar": false, "nearest_neighbours_Å": {"Au–Ge": 2.5, "Ge–Ge": 2.5, "Ba–Ge": 3.46, "Sr–Ge": 3.48}, "neighbours": {"Ba": "10 Ge (2 at 3.46, 4 at 3.47 and 4 at 3.51 Å) and 2 Au at 3.52 Å", "Sr": "8 Ge (4 at 3.48 and 4 at 3.50 Å) and 4 Au at 3.48 Å", "Au": "3 Ge (1 at 2.50 and 2 at 2.55 Å), 4 Sr at 3.48 Å and 2 Ba at 3.52 Å", "Ge1": "2 Ge at 2.50 Å, 1 Au at 2.50 Å, 2 Ba at 3.46 Å and 4 Sr at 3.50 Å", "Ge2": "2 Ge at 2.50 and 2.53 Å, 1 Au at 2.55 Å, 4 Ba (2 at 3.47 and 2 at 3.51 Å) and 2 Sr at 3.48 Å"}, "lowest_mixture_of_other_formulas": [{"formula": "Ba2AuGe3", "space_group": "Fmmm", "share_of_atoms": 0.5, "formation_energy_eV_per_atom": -0.731, "structure_is_from": "OQMD"}, {"formula": "Sr2AuGe3", "space_group": "Fmmm", "share_of_atoms": 0.5, "formation_energy_eV_per_atom": -0.722, "structure_is_from": "OQMD"}], "energy_above_that_mixture_meV_per_atom": 3}, "structure": {"cell": {"a": 8.753, "b": 9.65, "c": 15.089}, "sites": [["Ba", "8h", 0, 0.2479, 0], ["Sr", "8f", 0.25, 0.25, 0.25], ["Au", "8i", 0, 0, 0.3313], ["Ge", "8i", 0, 0, 0.1655], ["Ge", "16n", 0.2487, 0, 0.0838]], "relaxed_in": "r²SCAN", "before_relaxation": {"source": "a calculated one from the Open Quantum Materials Database", "space_group": "Fmmm", "cell": {"a": 8.837, "b": 9.649, "c": 15.239}, "sites": [["Ba", "8h", 0, 0.2477, 0], ["Sr", "8f", 0.25, 0.25, 0.25], ["Au", "8i", 0, 0, 0.3318], ["Ge", "8i", 0, 0, 0.1659], ["Ge", "16n", 0.2483, 0, 0.0837]]}}, "notes_on_the_results": {"notes": ["The relaxed crystal is itself among the listed phases, one from OQMD.", "No moments survive from a start with parallel spins.", "Its electrons could fill whole bands, but these overlap the next by at least 0.86 eV."]}, "run_times": {"relaxation_and_ground_state": ["The learned potential PET-MAD, first guess at the structure, which DFT may not use (12 atoms): 12 s on 4 vCPUs (AMD EPYC).", "r²SCAN single point, 2 runs (12 atoms): 17 s (128 k-points, light settings) and 20 s (32 k-points, spin-polarised) on 4 vCPUs (AMD EPYC).", "r²SCAN single point, 2 runs (12 atoms): 12 s (128 k-points, spin-polarised, light settings) and 14 s (288 k-points) on 16 vCPUs (AMD EPYC).", "r²SCAN relaxation (12 atoms, 147 k-points, 5 steps): 14 s on 16 vCPUs (AMD EPYC).", "r²SCAN single point with band energies (12 atoms, 147 k-points, bands at 137 k-points): 25 s on 16 vCPUs (AMD EPYC).", "r²SCAN single point with density of states (12 atoms, 75 k-points, 600-point k-mesh for the density of states): 16 s on 16 vCPUs (AMD EPYC).", "r²SCAN+SOC single point with density of states (12 atoms, 75 k-points, 600-point k-mesh for the density of states): 39 s on 16 vCPUs (AMD EPYC).", "Together these used 35 vCPU-minutes."]}}